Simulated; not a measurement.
{"formula": "Li5TcO6", "space_group": "C2/m", "property": "phonon spectrum", "method": {"name": "harmonic phonons by finite displacements in r²SCAN", "program": "The DFT code for the forces and phonopy 4.13 for the interpolation, with our own scripts for the force constants and sums", "known_error": "In our tests of r²SCAN on insulators without moments, the highest optical frequency at Γ, without any longitudinal shift, was typically 1.3% from the measured one (91 crystals) and the entropy at 298 K 1.2% (62), with nine in ten within about 6 and 4%, but one soft polar mode was 30% too low."}, "notes": ["The force constants are from frozen waves at 6 distinct wavevectors, on a superlattice that is at least 9 Å across.", "The LO–TO splitting is from Born charges and ε∞ found by perturbation theory with r²SCAN.", "The optical frequencies at Γ are without the shift of the longitudinal modes.", "On a superlattice under 10 Å across the displacements may be off by 5% or more, since it has few of the long waves on which they rest.", "The sums over the modes are given whether or not the crystal survives to each temperature, and leave out anharmonicity and thermal expansion.", "An instability between the calculated wavevectors could be missed, as could a weak one to a uniform strain.", "The Debye temperature is that of a Debye spectrum with the same mean frequency, and can lie far from the usual one, which rests on the sound waves.", "The dispersion's lines are in the reciprocal axes of the conventional cell, and run from Γ up to the wave that doubles the primitive cell. A point with * is interpolated, which is least sure for the lowest branches, and can make a real mode imaginary. At ζ = 0 the longitudinal modes have their shift for that direction. On a superlattice under 10 Å across, a low mode with * can be off by half or more, as one was in our test of HfVGe.", "Wavevectors q are in the reciprocal axes of the conventional cell. After ≡ comes the shortest equivalent one.", "The remaining notes are on the crystal's structure and ground state.", "The gap in r²SCAN is typically 20 to 30% too narrow, by our tests."], "structure": {"cell": {"a": 5.005, "b": 8.648, "c": 4.977, "beta": 109.93}, "sites": [["Li", "2a", 0, 0, 0], ["Li", "4g", 0, 0.3244, 0], ["Li", "4h", 0, 0.1669, 0.5], ["Tc", "2d", 0, 0.5, 0.5], ["O", "4i", 0.2713, 0, 0.728], ["O", "8j", 0.2312, 0.3463, 0.7341]], "relaxed_in": "r²SCAN", "starting_structure": "a calculated one from the Open Quantum Materials Database"}, "values": {"has_imaginary_modes": false, "highest_frequency_cm-1": 778, "optical_frequencies_at_gamma_cm-1": [173, 218, 250, 255, 275, 278, 292, 295, 301, 313, 323, 333, 338, 340, 375, 376, 391, 400, 403, 410, 435, 447, 451, 471, 473, 485, 511, 602, 608, 609, 610, 679, 763], "highest_longitudinal_frequency_at_gamma_cm-1": 777, "frequencies_at_zone_boundary_cm-1": {"q = (0, 0, 1/2)": [100, 102, 167, 169, 207, 256, 269, 279, 292, 296, 302, 318, 320, 327, 335, 340, 371, 378, 390, 391, 391, 420, 425, 429, 447, 450, 471, 475, 483, 604, 605, 605, 609, 614, 764, 778], "q = (1, 0, 0) ≡ (0, 1, 0)": [107, 131, 178, 179, 202, 229, 235, 274, 275, 294, 294, 306, 310, 311, 347, 352, 352, 353, 370, 394, 399, 406, 428, 440, 456, 465, 478, 478, 495, 512, 600, 614, 652, 683, 756, 763], "q = (1/2, 1/2, 0)": [116, 134, 173, 180, 223, 250, 260, 282, 284, 290, 309, 311, 319, 331, 332, 343, 359, 367, 373, 378, 386, 398, 417, 454, 458, 464, 464, 476, 492, 530, 607, 622, 631, 678, 745, 762], "q = (1/2, 1/2, 1/2)": [125, 139, 168, 181, 224, 228, 254, 261, 267, 271, 289, 292, 304, 312, 318, 347, 351, 365, 375, 385, 389, 400, 438, 452, 458, 468, 474, 483, 494, 513, 590, 631, 683, 685, 722, 764], "q = (1, 0, 1/2) ≡ (0, 1, 1/2)": [142, 162, 166, 192, 224, 245, 246, 267, 284, 285, 297, 311, 313, 323, 335, 346, 355, 355, 364, 382, 386, 388, 409, 461, 464, 466, 472, 483, 485, 529, 622, 640, 657, 686, 692, 760]}, "dispersion_cm-1": {"(ζ, 0, 0)": {"ζ = 0": [0, 0, 0, 202, 225, 250, 255, 275, 278, 293, 295, 305, 313, 323, 333, 338, 373, 376, 378, 391, 400, 410, 435, 443, 451, 468, 473, 485, 511, 526, 602, 608, 609, 679, 763, 765], "ζ = 1/2*": [118, 137, 172, 183, 218, 249, 255, 284, 288, 293, 308, 310, 316, 326, 341, 349, 360, 363, 369, 384, 389, 404, 415, 446, 450, 451, 476, 486, 491, 533, 595, 611, 641, 683, 745, 762], "ζ = 1": [107, 131, 178, 179, 202, 229, 235, 274, 275, 294, 294, 306, 310, 311, 347, 352, 352, 353, 370, 394, 399, 406, 428, 440, 456, 465, 478, 478, 495, 512, 600, 614, 652, 683, 756, 763]}, "(0, ζ, 0)": {"ζ = 0": [0, 0, 0, 173, 218, 250, 256, 275, 278, 293, 301, 313, 323, 333, 338, 340, 361, 375, 380, 400, 403, 410, 435, 447, 449, 471, 473, 485, 508, 511, 602, 608, 610, 679, 763, 764], "ζ = 1/2*": [65, 81, 123, 178, 210, 248, 258, 265, 279, 286, 302, 305, 328, 334, 336, 339, 343, 361, 364, 383, 413, 428, 435, 438, 448, 467, 476, 480, 505, 509, 581, 633, 648, 665, 759, 765], "ζ = 1": [107, 131, 178, 179, 202, 229, 235, 274, 275, 294, 294, 306, 310, 311, 347, 352, 352, 353, 370, 394, 399, 406, 428, 440, 456, 465, 478, 478, 495, 512, 600, 614, 652, 683, 756, 763]}, "(0, 0, ζ)": {"ζ = 0": [0, 0, 0, 173, 223, 255, 275, 278, 293, 295, 296, 305, 313, 323, 333, 338, 365, 376, 391, 400, 403, 410, 435, 435, 451, 463, 473, 485, 511, 586, 602, 608, 609, 610, 763, 771], "ζ = 1/4*": [68, 70, 126, 175, 226, 227, 273, 279, 283, 288, 300, 315, 323, 336, 337, 351, 365, 373, 388, 393, 397, 417, 420, 433, 456, 459, 479, 480, 487, 597, 603, 605, 610, 613, 764, 775], "ζ = 1/2": [100, 102, 167, 169, 207, 256, 269, 279, 292, 296, 302, 318, 320, 327, 335, 340, 371, 378, 390, 391, 391, 420, 425, 429, 447, 450, 471, 475, 483, 604, 605, 605, 609, 614, 764, 778]}}, "density_of_states": {"bin_width_cm-1": 40, "percent_of_modes": [0, 1, 2, 4, 4, 4, 8, 13, 11, 11, 6, 11, 7, 1, 2, 4, 4, 2, 2, 3]}, "mean_frequency_cm-1": 393, "mean_frequency_by_element_cm-1": {"Li": 361, "Tc": 269, "O": 440}, "debye_temperature_of_the_mean_frequency_K": 753, "widest_gap_cm-1": 0, "zero_point_energy_meV_per_atom": 73.0, "vibrational_free_energy_meV_per_atom": {"50 K": 73, "100 K": 72, "200 K": 67, "298 K": 55, "600 K": -18, "1000 K": -169}, "vibrational_entropy_J_per_K_mol_atoms": {"50 K": 0.4, "100 K": 2.2, "200 K": 8.7, "298 K": 15.2, "600 K": 29.9, "1000 K": 42.0}, "isochoric_heat_capacity_J_per_K_mol_atoms": {"50 K": 1.1, "100 K": 5.2, "200 K": 13.8, "298 K": 18.4, "600 K": 23.0, "1000 K": 24.2}, "isochoric_specific_heat_at_298_K_J_per_g_K": 0.967, "mean_on_site_force_constant_N_per_m": {"Li": 58, "Tc": 656, "O": 211}, "rms_displacement_along_one_axis_at_298_K_Å": {"Li": 0.116, "Tc": 0.061, "O": 0.077}, "rms_displacement_along_one_axis_at_0_K_Å": {"Li": 0.087, "Tc": 0.032, "O": 0.055}, "rms_displacement_by_axis_at_298_K_Å": {"Li": {"a": 0.12, "b": 0.111, "c": 0.12}, "Tc": {"a": 0.06, "b": 0.06, "c": 0.062}, "O": {"a": 0.077, "b": 0.076, "c": 0.078}}}, "ground_state": {"method": "r²SCAN", "program": "dft", "energy_above_hull_meV_per_atom": 0, "magnetic_order": "none"}, "notes_on_the_results": {"notes": ["The zone's boundary is listed only where a wave doubles the cell. The softest mode there has 56% of its kinetic energy on Tc and 36% on O, and moves the atoms mostly along b.", "The spectrum has no gap wider than 6 cm⁻¹."]}, "run_times": {"this_property": ["r²SCAN single point, 27 runs (12 atoms, 256 k-points): 18 to 32 s each on 4 vCPUs (Intel Xeon), summing to 12 min.", "r²SCAN single point, 72 runs (24 atoms, 128 k-points): 7 to 29 s each on 16 vCPUs, summing to 19 min.", "r²SCAN DFPT permittivity and Born charges with their ground state (12 atoms, 160 k-points, further k-points of its own for the field's response): 36 s on 16 vCPUs (Intel Xeon).", "phonopy, phonon spectrum and thermal properties from given force constants (12 atoms): 5 s on 4 vCPUs (AMD EPYC).", "phonopy, phonon density of states from given force constants (12 atoms): 4 s on 4 vCPUs (AMD EPYC).", "phonopy, phonon dispersion from given force constants (12 atoms): 2 s on 4 vCPUs (AMD EPYC).", "Together these used 5.9 vCPU-hours."]}}